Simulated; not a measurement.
{"subject": "Segregation of P in place of Al to the coincidence interface of Al-terminated θ-CuAl2(001) with TiN(001)", "series": ["Guests in place of Al at the coincidence interface of Al-terminated θ-CuAl2(001) with TiN(001), in which the guest changes", "P in place of Al at the interfaces of CuAl2 (θ phase), in which the other material or the faces that meet changes"], "method": "Plane-wave PAW r²SCAN, at a cutoff of 510 eV, with no spin–orbit coupling, zero-point energy or entropy. The periodic cell has 136 sites and one guest for every 0.72 nm² of the interface, 8.5 Å from its images. Its size is fixed, and its second interface, whose atoms are held, is 15.1 Å away across the CuAl2. The learned potential PET-MAD proposed forms at the interface from 18 starts. r²SCAN relaxed 2 of those forms, mostly the likeliest to be lowest. The perfect crystal, in a cell of 96 sites, was searched likewise. Throughout, the perfect crystal included, the guest replaces one Al atom. It may prefer another sort of site, which isn't compared here. A guest beside a vacancy wasn't tried, and a large one may lie lower there. Nor was it tried on the sites of the TiN or inside that, where it may lie lower. Relaxations ran to 0.015 eV/Å, looser than the program's default, on 5 k-points with a Gaussian smearing of 0.25 eV. Each energy is a single point on 35 k-points, at a smearing of 0.15 eV, with a search for lower electronic states, extrapolated to no smearing. In those the program solves a few k-points and interpolates to the rest, which isn't its default, and the search's trials take a coarser mesh. The other cells' meshes are about as dense. The other methods are such single points on r²SCAN's lowest structures, scaled to their own volume of CuAl2: PBEsol (480 eV, lengths × 1.0011) and RPBE (480 eV, lengths × 1.0199). Neighbours are an element's atoms up to 1.25 times as far as its nearest. A Bader charge is left out where the program warned that the basins are ill-defined. A segregation energy is a form's energy less that of the guest's lowest form in the perfect crystal, so a negative one means that the interface binds it. Whether the guest would dissolve or precipitate isn't tested.", "known_errors": "In our tests on 6 cases at interfaces, twice the area moved the lowest segregation energy by 0.04 eV on average (8% of the mean size, and at most 0.11 eV), and the change in the work of separation by 0.07 eV on average (8% of the mean size, and at most 0.18 eV). Harder searches on other potentials found a form over 0.05 eV lower, in the bulk or at the interface, in none of 20 random cases, and on the faces in 4 of 20. None of those tests had a compound wire or SiO2. ", "lab_check": "Too few measurements could be compared to pass or fail our segregation energies at interfaces. Against the only one, a loosely measured enthalpy at Al's interface with Al₂O₃, r²SCAN bound the guest too weakly, by 57% of the measured size.", "clean_interface": {"method": "r²SCAN", "surface_cells_of_wire_and_partner": [1, 4], "angle_between_their_shortest_lattice_vectors_deg": 0.0, "wire_strain_percent": 0, "partner_principal_strains_percent": [0.3, 0.3], "wire_thickness_A": 15.1, "partner_thickness_A": 8.5, "wire_atoms_in_a_full_layer": 12, "wire_atoms_added_at_the_interface": 0, "wires_outer_layers": [{"atoms": 8, "spacing_from_the_partners_first_layer_A": 2.02}, {"atoms": 4, "spacing_from_the_partners_first_layer_A": 3.23}], "pairs_across_the_interface": {"Al-N": {"shortest_A": 1.96, "within_2.3_A": {"pairs_per_nm2": 11.1, "mean_A": 1.96}}, "Al-Ti": {"shortest_A": 2.92, "within_3.37_A": {"pairs_per_nm2": 44.4, "mean_A": 2.97}}, "Cu-N": {"shortest_A": 3.82}, "Cu-Ti": {"shortest_A": 3.28, "within_3.5_A": {"pairs_per_nm2": 5.6, "mean_A": 3.28}}}, "work_of_separation_J_m2": 1.68, "work_of_adhesion_against_a_perfect_face_J_m2": 1.68, "work_of_parting_one_layer_within_the_wire_J_m2": 2.53, "found_by": "learned potentials' searches over translations and the number of the wire's formula units, with the lowest forms relaxed in r²SCAN. The orientation and termination were chosen, and the interface was kept sharp."}, "in_the_perfect_crystal": [{"form": "in place of Al", "r²SCAN": {"site_without_the_guest": {"neighbours": "4 Cu at a mean 2.56 Å and 11 Al at a mean 3.04 Å", "Voronoi_volume_A3": 15.6}, "guest_off_that_site_A": 0.88, "guest_to_neighbours_A": {"Cu": [2.38, 2.38], "Al": [2.44, 2.47, 2.47, 2.66]}, "guest_Voronoi_volume_A3": 15.4, "largest_move_of_the_host_A": 0.17, "guest_Bader_charge_e": -1.75}}], "at_the_interface": [{"form": "in place of Al, 1.8 Å from the plane", "such_places_per_nm2": 11.11, "r²SCAN": {"site_without_the_guest": {"neighbours": "1 N at a mean 1.96 Å and 2 Cu at a mean 2.44 Å", "Voronoi_volume_A3": 15.6}, "guest_off_that_site_A": 1.43, "guest_to_neighbours_A": {"Cu": [2.45, 2.46], "Al": [2.49, 2.49, 2.67, 2.91, 2.92], "Ti": [2.85], "N": [3.07, 3.47, 3.48]}, "guest_Voronoi_volume_A3": 16.1, "largest_move_of_the_host_A": 0.53, "segregation_energy_eV": -0.37}}], "lowest_form": {"segregation_energy_eV": {"r²SCAN": -0.37, "PBEsol": -0.17, "RPBE": -0.25}, "agreement": "The methods agree on the sign. In r²SCAN, PBEsol and RPBE the interface binds the guest. They span 0.20 eV, or 54% of the largest."}, "cohesion": {"method": "The cell is parted between its two materials by 13 Å of vacuum, with a dipole correction, and relaxed. The change in the work of separation is the guest's energy on the faces less that in its lowest form at the interface (Rice and Wang's measure), so a positive one strengthens it and a negative one embrittles it. This is ideal brittle parting, with no plasticity, and it matters only as far as the guest gathers there. r²SCAN relaxed 4 of the potential's forms on the faces. The two materials stay joined at the cell's second interface.", "lab_check": "This sort missed its lab check, of the sign of a guest's effect on adhesion. With the guest in the lowest form that counted on either face, r²SCAN (in some cases r²SCAN+rVV10) had the right sign in 12 of 13 cases where it lowers a measured adhesion, and in 6 of 11 where it raises one (3 of 11 before we found values on oxides' faces unsound, and stopped counting them). With the guest kept on the wire's face those were 9 of 13 and 9 of 11. Most of the measurements are loose, and a bare face can be far more reactive than a real one.", "with_the_guest_on_the_face_of_the_wire": {"form": "1.2 Å beyond the outermost plane of the face of CuAl2, with one Al site left empty 2.8 Å away", "r²SCAN": {"site_without_the_guest": {"neighbours": "2 Cu at a mean 2.46 Å and 8 Al at a mean 3.01 Å"}, "guest_off_that_site_A": 2.81, "guest_to_neighbours_A": {"Cu": [2.32], "Al": [2.36, 2.44, 2.47]}, "largest_move_of_the_host_A": 0.34, "change_in_work_function_eV": 0.47, "segregation_energy_eV": -0.75}, "change_in_work_of_separation_eV_per_guest": {"r²SCAN": -0.38, "PBEsol": -0.36, "RPBE": -0.5}, "at_this_coverage": {"r²SCAN": {"J_m2": -0.08, "percent_of_the_clean_work": -5.0}}, "agreement": "The methods agree on the sign. In r²SCAN, PBEsol and RPBE it lowers the work of separation of the interface. They span 0.14 eV, or 28% of the largest."}, "with_the_guest_on_the_face_of_the_other_material": {"form": "1.6 Å beyond the outermost plane of the face of TiN, with one Al site left empty on the other face", "r²SCAN": {"site_without_the_guest": {"neighbours": "2 Cu at a mean 2.46 Å and 8 Al at a mean 3.01 Å"}, "guest_to_neighbours_A": {"N": [1.74]}, "largest_move_of_the_host_A": 0.3, "guest_Bader_charge_e": -0.1, "change_in_work_function_eV": 0.82, "segregation_energy_eV": 0.18}, "change_in_work_of_separation_eV_per_guest": {"r²SCAN": 0.55, "PBEsol": 0.56, "RPBE": 0.48}, "at_this_coverage": {"r²SCAN": {"J_m2": 0.12, "percent_of_the_clean_work": 7.3}}, "agreement": "The methods agree on the sign. In r²SCAN, PBEsol and RPBE it raises the work of this parting, which isn't the easiest. They span 0.08 eV, or 14% of the largest."}}, "structure": {"about": "The lowest form at the interface, relaxed in r²SCAN, in Å, from the guest outwards. The interface is normal to z.", "cell": [[6.001, 6.001, 0.0], [-6.001, 6.001, 0.0], [0.0, 0.0, 23.593]], "atoms": "P 0.00 0.00 0.00; Cu 2.34 0.60 -0.39; Cu -0.61 -2.35 -0.39; Al -1.66 -0.37 -1.82; Al 0.36 1.65 -1.82; Al 1.45 -1.45 -1.71; Ti -0.53 0.53 2.75; Al 1.27 2.54 0.64; Al -2.55 -1.27 0.64; N 0.91 -0.91 2.78; Al -2.29 2.28 0.76; N 0.91 2.10 2.61; N -2.11 -0.92 2.61; Ti 2.33 0.57 2.81; Ti -0.57 -2.33 2.81; Cu -0.64 3.64 -0.43; Cu -3.64 0.63 -0.43; Cu -0.62 -2.37 -2.92; Cu 2.37 0.62 -2.92; N -2.08 2.08 2.68; Al 3.79 -0.95 0.79; Al 0.94 -3.80 0.79; Al 0.37 -0.37 -4.13; Al -2.70 2.70 -1.86; Ti 2.34 -2.34 2.84; Al 4.05 1.94 0.76; Ti -0.58 3.56 2.80; Ti -3.56 0.58 2.80; Al 3.31 2.69 -1.80; Cu -0.63 3.63 -2.93; Cu -3.63 0.63 -2.93; Al -1.55 1.55 -4.17; Al 4.42 -0.31 -1.81; Al 0.31 -4.42 -1.81; N 3.89 -0.90 2.75; N 0.90 -3.90 2.75; N -0.60 0.60 4.83; Ti 0.90 -0.91 4.91; Al 1.43 4.57 -1.79; Al -2.66 -1.44 -4.19; Al 1.44 2.66 -4.19; Ti 2.42 3.57 2.87; N 3.91 2.09 2.73; Ti 0.90 2.11 4.82; Ti -2.12 -0.90 4.82; Al 0.65 5.34 0.75; N 2.40 0.60 4.87; N -0.60 -2.40 4.87; Al 1.42 -3.34 -4.16; Al 3.34 -1.42 -4.16; Ti -2.10 2.10 4.82; N 0.88 5.11 2.72; Cu 2.39 0.61 -5.35; Cu -0.61 -2.39 -5.35; N 2.41 -2.41 4.88; N -0.60 3.60 4.86; N -3.60 0.60 4.86; Ti 5.38 0.62 2.86; Al 4.42 1.58 -4.15; Ti 3.91 -0.91 4.85; Ti 0.91 -3.91 4.85; Cu -3.60 0.61 -5.35; Cu -0.61 3.60 -5.35; N 2.40 3.60 4.90; Ti 3.91 2.08 4.86; Al -1.56 -0.35 -6.58; Al 0.35 1.56 -6.58; Al 1.42 -1.42 -6.57; Ti -0.59 0.59 6.97; Al 0.34 5.66 -4.17; Ti 0.89 5.11 4.84; N 0.90 -0.90 7.03; N 5.40 0.59 4.89; N -2.09 -0.90 7.01; N 0.90 2.09 7.01; Ti 2.40 0.60 6.99; Ti -0.60 -2.39 6.99; Al -2.65 2.64 -6.58; N -2.10 2.10 7.01; Ti 2.40 -2.40 6.99; Al 3.36 2.64 -6.59; Ti -3.58 0.59 6.98; Ti -0.59 3.58 6.98; Al 4.43 -0.36 -6.57; Al 0.36 -4.43 -6.57; N 0.90 -3.91 7.02; N 3.91 -0.90 7.02; Al -4.58 -1.42 -6.58; Cu -0.60 -2.40 -7.76; Cu 2.40 0.60 -7.76; Ti -3.59 -2.41 6.98; N -2.10 -3.90 7.02; Cu -3.60 0.60 -7.76; Cu -0.60 3.61 -7.77; N -5.09 -0.91 7.02; Ti -0.60 -5.40 6.99; Al 0.36 -0.35 -8.99; N -0.60 0.60 9.06; Ti 0.91 -0.91 9.10; Al -1.56 1.56 -8.99; Ti -2.09 -0.89 9.10; Ti 0.90 2.09 9.10; N -0.60 -2.40 9.08; N 2.41 0.60 9.08; Al 1.44 2.64 -8.99; Al -2.64 -1.44 -8.99; Ti -2.10 2.11 9.10; N 2.41 -2.40 9.06; Al 3.36 -1.44 -8.98; Al 1.44 -3.36 -8.98; N -3.60 0.60 9.08; N -0.60 3.60 9.08; Ti 0.90 -3.91 9.10; Ti 3.91 -0.89 9.10; N -3.60 -2.40 9.06; Ti -2.10 -3.89 9.10; Al -1.56 -4.44 -8.99; Ti -5.09 -0.91 9.10; Cu -0.60 -2.40 -10.18; Cu 2.40 0.60 -10.18; N -0.60 -5.40 9.06; Al 0.36 5.64 -8.99; Cu -3.60 0.60 -10.18; Cu -0.60 3.60 -10.18; Cu -0.60 -2.40 11.00; Cu 2.41 0.60 11.00; Al -1.59 -0.40 -11.40; Al 0.40 1.59 -11.40; Al 1.41 -1.41 -11.40; Cu -3.60 0.60 11.00; Cu -0.60 3.60 11.00; Al -2.60 2.60 -11.40; Al -2.60 -3.40 -11.40; Al 0.40 -4.41 -11.40; Al 4.41 -0.40 -11.40; Al -4.59 -1.41 -11.40"}, "run_times": ["relaxations with the learned potential PET-MAD, which propose the guest's sites, 3 runs (96 to 136 atoms): 62 to 141 s each on 16 vCPUs (AMD EPYC, Intel Xeon).", "r²SCAN relaxation, 13 runs (96 to 136 atoms): 94 to 1,902 s each on 8 vCPUs (AMD EPYC, Intel Xeon).", "r²SCAN single point, with a search for lower electronic states, in the DFT code, 2 runs (96 atoms): 359 to 553 s each on 8 vCPUs (AMD EPYC, Intel Xeon).", "PBEsol stresses of the perfect crystal, for its lattice, in the DFT code (6 atoms): 51 s on 16 vCPUs (AMD EPYC).", "PBEsol single point, with a search for lower electronic states, in the DFT code, 2 runs (96 atoms): 179 to 186 s each on 8 vCPUs (AMD EPYC, Intel Xeon).", "RPBE stresses of the perfect crystal, for its lattice, in the DFT code (6 atoms): 49 s on 16 vCPUs (AMD EPYC).", "RPBE single point, with a search for lower electronic states, in the DFT code, 2 runs (96 atoms): 235 to 300 s each on 8 vCPUs (AMD EPYC, Intel Xeon).", "r²SCAN single point, with a search for lower electronic states, in the DFT code (136 atoms): 794 s on 16 vCPUs (AMD EPYC).", "r²SCAN single point, with a search for lower electronic states, in the DFT code, 4 runs (136 atoms): 40 to 68 s each on one H100.", "PBEsol single point, with a search for lower electronic states, in the DFT code, 4 runs (136 atoms): 23 to 35 s each on one H100.", "PBEsol single point, with a search for lower electronic states, in the DFT code (136 atoms): 371 s on 16 vCPUs (AMD EPYC).", "RPBE single point, with a search for lower electronic states, in the DFT code, 4 runs (136 atoms): 26 to 30 s each on one H100.", "RPBE single point, with a search for lower electronic states, in the DFT code (136 atoms): 401 s on 16 vCPUs (AMD EPYC).", "r²SCAN relaxation, 2 runs (136 atoms): 12 s each on one H100.", "r²SCAN single point, with a search for lower electronic states, in the DFT code (136 atoms): 48 s on one H200.", "PBEsol single point, with a search for lower electronic states, in the DFT code (136 atoms): 27 s on one H200.", "RPBE single point, with a search for lower electronic states, in the DFT code (136 atoms): 24 s on one H200."]}